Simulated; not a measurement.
{"formula": "Ag5Ni2F12", "space_group": "C2/m", "property": "Bader charges", "method": {"name": "r²SCAN+U (U = 2.4 eV on Ni), with Bader's analysis of the density", "program": "our DFT code", "known_error": "In our tests on over 100 crystals, our DFT code's and VASP's mean charges of an element differed by 0.01 e in the median, and by about 0.3 e at most, in perchlorates, where our DFT code's match a calculation with all the electrons."}, "notes": ["Sites are numbered by element in the order of the structure's list, and are given only where an element's atoms differ by 0.05 e or more.", "A Bader charge is not an oxidation state: in a salt it's usually smaller, and in an alloy it also counts how the atoms share the space.", "Our own script averages the atoms' charges, and gives any maximum of the density on a bond between two like atoms of a non-metal or metalloid to those atoms.", "The remaining notes are on the crystal's structure and ground state.", "r²SCAN+U can choose the wrong magnetic order, or give one to a crystal that really has none."], "caution": "The crystal's structure or ground state is in some doubt; see the notes after the results.", "values": {"mean_charges_e": {"Ag": 1.09, "Ni": 1.48, "F": -0.7}, "charges_of_unlike_sites_e": {"Ag1": 1.26, "Ag2": 0.88, "Ag3": 1.22, "F1": -0.76, "F2": -0.75, "F3": -0.66, "F4": -0.7}, "mean_basin_volumes_Å3": {"Ag": 17.2, "Ni": 8.6, "F": 13.3}}, "structure": {"cell": {"a": 12.434, "b": 5.984, "c": 7.321, "beta": 105.37}, "sites": [["Ag", "2a", 0, 0, 0], ["Ag", "4i", 0.2917, 0, 0.6486], ["Ag", "4i", 0.3294, 0, 0.1265], ["Ni", "4h", 0, 0.2452, 0.5], ["F", "4i", 0.0354, 0, 0.3445], ["F", "4i", 0.4742, 0, 0.6637], ["F", "8j", 0.1341, 0.2407, 0.0471], ["F", "8j", 0.1606, 0.2651, 0.6477]], "relaxed_in": "r²SCAN+U (U = 2.4 eV on Ni)", "starting_structure": "a calculated one from the Alexandria database"}, "ground_state": {"method": "r²SCAN+U", "program": "our DFT code", "energy_above_hull_meV_per_atom": 32, "magnetic_order": "ferrimagnetic", "kind_of_order_is_decided_in_this_method": false}, "notes_on_the_results": {"notes": ["The remaining notes are on the crystal's structure and ground state.", "The magnetic order is undecided, since the lowest states are too close to rank with confidence.", "The gap depends on the order: in r²SCAN+U and on the same k-points, another state, with opposed spins and no net moment, has a gap that is 0.08 eV narrower.", "The crystal has moments on Ag, which has no U, and in our tests on such compounds the gap in r²SCAN+U was typically a third of HSE06's."]}, "run_times": {"this_property": ["Our DFT code, r²SCAN+U single point with Bader charges (19 atoms, 180 k-points, spin-polarised): 43 s on 16 vCPUs (AMD EPYC)."]}}